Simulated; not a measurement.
{"formula": "Y2PdCu3", "space_group": "Pmm2", "property": "Bader charges", "method": {"name": "r²SCAN, with Bader's analysis of the density", "program": "our DFT code", "known_error": "In our tests on over 100 crystals, our DFT code's and VASP's mean charges of an element differed by 0.01 e in the median, and by about 0.3 e at most, in perchlorates, where our DFT code's match a calculation with all the electrons."}, "notes": ["Sites are numbered by element in the order of the structure's list, and are given only where an element's atoms differ by 0.05 e or more.", "A Bader charge is not an oxidation state: in a salt it's usually smaller, and in an alloy it also counts how the atoms share the space.", "Our own script averages the atoms' charges, and gives any maximum of the density on a bond between two like atoms of a non-metal or metalloid to those atoms.", "Electrons between the atoms, as in an electride, count as an atom's unless the density has a maximum there."], "structure": {"cell": {"a": 3.583, "b": 4.243, "c": 7.378}, "sites": [["Y", "1a", 0, 0, 0], ["Y", "1b", 0, 0.5, 0.4958], ["Pd", "1c", 0.5, 0, 0.3345], ["Cu", "1c", 0.5, 0, 0.6761], ["Cu", "1d", 0.5, 0.5, 0.1516], ["Cu", "1d", 0.5, 0.5, 0.8275]], "relaxed_in": "r²SCAN", "starting_structure": "a calculated one from the Alexandria database"}, "values": {"mean_charges_e": {"Y": 1.72, "Pd": -1.26, "Cu": -0.73}, "charges_of_unlike_sites_e": {"Cu1": -0.72, "Cu2": -0.66, "Cu3": -0.8}, "mean_basin_volumes_Å3": {"Y": 15.6, "Pd": 24.0, "Cu": 19.0}}, "ground_state": {"method": "r²SCAN", "program": "our DFT code", "energy_above_hull_meV_per_atom": 47, "magnetic_order": "none"}, "run_times": {"this_property": ["Our DFT code, r²SCAN single point with Bader charges (6 atoms, 792 k-points): 1.9 min on 4 vCPUs (Intel Xeon)."]}}